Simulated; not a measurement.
{"what": "the Hf 4f and O 1s XPS lines at a defect", "defect": "a vacancy of O", "place": "1.5 Å into the amorphous HfO₂ from interface 2, the first interface of SiO₂ with HfO₂", "stack": "HfO₂/SiO₂ on Si(110)", "series": ["XPS lines: the O vacancy in a stack of HfO₂/SiO₂ on Si(110), by its depth at interface 2, the first interface of SiO₂ with HfO₂"], "model": "The clean cell has 290 atoms and is 10.9 × 11.5 Å in the plane. It repeats 15 Å of Si, 5 Å of amorphous SiO₂, 10 Å of amorphous HfO₂ and 5 Å of amorphous SiO₂, with no vacuum. The cell is a periodic stack of 15 Å of Si(110), at its own r²SCAN lattice in the plane, and 10 Å of amorphous HfO₂, of about 8.9 g/cm³, with 5 Å of amorphous SiO₂ between them on each side. The channel's two faces have 20 Si–O and 4 Si–H bonds. The film has just enough oxygen to close every shell. The learned potentials NEP89 and PET-MAD melted the film and cooled it over about 160 ps, with restraints that kept the faces' chosen bonds, the layers and a small dipole, and kept it from crystallising. It was chosen from several such quenches for a clean gap and a weak field in the channel, in r²SCAN. r²SCAN made and undid 24 defects in it, to let it settle, and relaxed its atoms and its period. A real interface has many local structures, and this is only one model.", "method": "XPS binding energies by ΔSCF in VASP 6.6.1, with plane waves to 420 eV and PAW potentials, in the screened hybrid HSE06, the meta-GGA r²SCAN and the GGA PBEsol, each self-consistent. A binding energy is the total energy with one core electron taken from one atom, less the ground state's, with the atoms held. The valence electrons relax about the hole. The hole is spherical and has no spin, and the other core electrons are frozen, so there are no multiplets, spin–orbit splittings, satellites or widths. The structures were relaxed beforehand in our DFT code's HSE06. The runs have the one k-point (¼, ¼, ¼). The electron leaves the cell, and the hole's periodic images are removed by this study's own solution of Komsa and Pasquarello's model, with the layers' calculated optical permittivities. That leaves a lone hole at its nearest interface, with the thick layer on each side going on for ever, and with any layer of under 8.5 Å between them as it is. No layer has free carriers. The defect has the lowest form that a search found near its site, from starts that were built by rule or proposed by learned potentials. It's named as it was built, and its bonds show what it became. Only a few of the added and near atoms have a hole. Most near ones were picked for a bond to an added atom or for the largest change of their potential in our DFT code, so they aren't typical. Each charge has the spin that a search for lower electronic states found in our DFT code, and keeps it with the hole. Of the charges that stayed at the defect, those given are up to three that HSE06 has lowest as the Fermi level crosses the gap of Si, with the one at its top, and the neutral one of a bare O vacancy. None under −4 was tried, and those over +4 only for some impurities and added protons. The defect's own images are removed by that model too, with static permittivities, and its cell is lined up with the clean stack at the far atoms. The PAW files are H, Hf_sv_GW, O and Si_GW. VASP's warning from BRMIX comes once, as a charged cell's run starts from neutral atoms' densities, and is harmless there. Where mixing didn't settle, a run went on by direct minimisation, and any error from FEXCP is that first try's.", "known_errors": "Against measurements, this study's HSE06 values (r²SCAN's at metals) were off on average by 0.32 eV (28.4%) in 55 shifts of atoms at interfaces or defects (with the right sign in 50 of the 51 of 0.3 eV or more), 0.33 eV (12.1%) in 16 shifts between layers (with the right sign in 16 of the 16 of 0.3 eV or more) and 0.42 eV (42% of a typical shift of 1 eV) in 38 lines counted from another element's or from a metal's Fermi level. Our marks are 25% with nine right signs in ten for each of the first two groups, and 0.5 eV for the third. By those, the first misses. Without GeO₂'s values, whose miss led us to change Ge's PAW file, the first group was 0.29 eV (26.6%) off, and the first misses. 49 more measured values have no calculated one. A measured peak's assignment to a bonding is itself often inferred, and some were measured on another shell, as Ga's and Ge's 3d. Of the shifts in the first two groups, O's 12 were 0.50 eV (32.1%) off. As a test of the frozen core, HSE06's shifts between gas molecules were set against all-electron ΔSCF in PySCF: Hf 4f was, on average over 3 shifts, 0.29 eV (21%) too large; O 1s was, on average over 15 shifts, 0.02 eV (1%) off. In r²SCAN, a cell of twice the area moved six shifts in three clean stacks by up to 0.04 eV (4% of a shift of 1 eV), and a 4 × 4 mesh of k-points by up to 0.01. A shift between two layers includes this model's interface dipole. Its error can only be judged from the band offsets, which have the functional's own error too. In our DFT code's HSE06 its barrier for holes from Si into amorphous SiO₂, as a mean over its interfaces, is 0.91 eV (20%) under the median of 4 laboratories' measurements. In our DFT code's HSE06 its barrier for holes from amorphous HfO₂ into amorphous SiO₂, as a mean over its interfaces, is 0.26 eV (25%) under the median of 2 laboratories' measurements. Over this study's defects the size checks average 0.02, 0.03 and 0.07 eV at charges 0, ±1 and ±2 (about 9, 3 and 6% of the initial-state changes), though far-reaching forms have none. At ±3 and ±4, where few have one, the correction for the defect's images averages 0.4 eV (25%). No higher charge has one, so those are the least sure. ", "notes": ["An unpaired electron splits the lines of the atoms that it lies on, and the values are of the mean.", "A hole and its periodic images can pull an empty level under the filled ones, and the lowest state then has electrons in that level, which sudden photoemission need not put there. Where that happened or was likely, or the run didn't settle, the value is instead that of the state which direct minimisation reaches from the ground state's orbitals, with no empty bands, of which VASP warns. That is so in HSE06, r²SCAN and PBEsol for Hf260 in the clean stack, Hf265 in the clean stack, Hf255 in the clean stack, Hf275 in the clean stack and Hf275 in charge 0.", "No value is given where a run didn't converge or gave no result. That is so in HSE06, r²SCAN and PBEsol for Hf275 in charge +2, and in HSE06 for O219 in charge +2, O286 in charge +2, O219 in charge +1 and O286 in charge +1.", "No value is given where the hole pulls an empty level under the filled ones, and draws electrons into it, which sudden photoemission need not do. That is so in r²SCAN and PBEsol for O219 in charge +2, O286 in charge +2, Hf275 in charge +1, O219 in charge +1 and O286 in charge +1.", "No value is given where it wasn't run, as r²SCAN's hole had drawn electrons into an empty level. That is so in HSE06 for Hf275 in charge +1."], "conventions": "A shift is positive where the binding energy is higher, and counts from a layer's mean line in the clean stack: Hf 4f from that of the amorphous HfO₂ and O 1s from that of the amorphous SiO₂ between interfaces 1 and 2. A mean line is that of the layer's regular inner atoms, with their mean initial state and the mean screening of up to three of them. A shift's initial-state part is that of the core's Kohn–Sham level in the ground state, and its final-state part is the rest, which comes from how the hole is screened. Each binding energy is calculated as a difference from the same line in a gas, and put on an absolute scale by the measured O 1s at 539.9 eV in H₂O (as given in Huang, J. Chem. Theory Comput., 20, 7990, 2024). A shift uses no measured value. The valence edge of Si is its bulk's, at the layer's middle in the clean stack, in each functional's own bands, and a crystal's includes spin–orbit coupling. Its distance from this cell's last filled level is our DFT code's, with r²SCAN's for PBEsol. A measurement from the Fermi level is higher by that level's height over the edge. An IAO charge is an atom's charge in our DFT code's intrinsic atomic orbitals, in HSE06, without the hole. Atoms keep their numbers in the clean stack. A depth counts from the plane that divides two layers, which an interface's own atoms can lie on either side of. Interface 1 is the upper (110) face of Si under SiO₂. Interface 2 is the first interface of SiO₂ with HfO₂. Interface 3 is the second interface of SiO₂ with HfO₂. Interface 4 is the lower (110) face of Si under SiO₂. Added atoms follow the last. A change is an atom's binding energy with the defect, less its own in the clean stack. Places in Å count from the defect's centre, with z across the layers. A size check is what a cell of twice the area, relaxed again, would add to a line's initial-state part, going by the potential at that atom in our DFT code's HSE06. The values don't include it.", "mean_lines_of_the_clean_stack": [{"line": "O 1s", "layer": "amorphous SiO₂ between interfaces 1 and 2", "inner_atoms": 19, "of_which_a_hole_counts_in_the_mean": 3, "shift_eV": "the zero", "O 1s binding energy from the valence edge of Si, eV": {"HSE06": 531.88, "r²SCAN": 532.19, "PBEsol": 532.32}, "standard_deviation_of_their_initial_state_shifts_in_PBEsol_eV": 0.23, "slope_of_the_layer's_initial_state_shifts_along_z_in_PBEsol_eV_per_nm": 0.42, "part of the line that is screening by the other layers, in the continuum model, eV": -0.62}, {"line": "Hf 4f", "layer": "amorphous HfO₂", "inner_atoms": 14, "of_which_a_hole_counts_in_the_mean": 3, "shift_eV": "the zero", "Hf 4f binding energy from the valence edge of Si, less that of gaseous HfF₄ from the vacuum, eV": {"HSE06": -8.82, "r²SCAN": -8.5, "PBEsol": -8.36}, "slope_of_the_layer's_initial_state_shifts_along_z_in_PBEsol_eV_per_nm": -0.18, "part of the line that is screening by the other layers, in the continuum model, eV": 0.01}, {"line": "O 1s", "layer": "amorphous HfO₂", "inner_atoms": 29, "of_which_a_hole_counts_in_the_mean": 3, "shift_eV": {"HSE06": -1.73, "r²SCAN": -1.76, "PBEsol": -1.64}, "O 1s binding energy from the valence edge of Si, eV": {"HSE06": 530.15, "r²SCAN": 530.42, "PBEsol": 530.68}, "standard_deviation_of_their_initial_state_shifts_in_PBEsol_eV": 0.32, "slope_of_the_layer's_initial_state_shifts_along_z_in_PBEsol_eV_per_nm": -0.18, "part of the line that is screening by the other layers, in the continuum model, eV": 0.01}, {"line": "O 1s", "layer": "amorphous SiO₂ between interfaces 3 and 4", "inner_atoms": 14, "of_which_a_hole_counts_in_the_mean": 3, "shift_eV": {"HSE06": -0.12, "r²SCAN": -0.11, "PBEsol": -0.07}, "O 1s binding energy from the valence edge of Si, eV": {"HSE06": 531.76, "r²SCAN": 532.08, "PBEsol": 532.25}, "standard_deviation_of_their_initial_state_shifts_in_PBEsol_eV": 0.2, "slope_of_the_layer's_initial_state_shifts_along_z_in_PBEsol_eV_per_nm": 0.2, "part of the line that is screening by the other layers, in the continuum model, eV": -0.55}], "the_same_atoms_in_the_clean_stack": [{"atom": "Hf275", "place": "0.3 Å into the amorphous SiO₂ from interface 2", "bonds_angstrom": {"O163": 1.966, "O242": 2.049, "O174": 2.082, "O219": 2.086, "O202": 2.183, "O286": 2.246}, "iao_charge": 1.67, "Hf 4f shift, eV": {"HSE06": 0.62, "r²SCAN": 0.6, "PBEsol": 0.57}, "parts_of_PBEsol's_shift_eV": {"initial_state": 0.43, "final_state": 0.14}}, {"atom": "O219", "place": "0.9 Å into the amorphous HfO₂ from interface 2", "bonds_angstrom": {"Hf184": 2.002, "Hf275": 2.086, "Hf241": 2.139}, "bond_angles_degrees": [107, 122, 130], "iao_charge": -0.76, "O 1s shift, eV": {"HSE06": -1.29, "r²SCAN": -1.36, "PBEsol": -1.24}, "parts_of_PBEsol's_shift_eV": {"initial_state": -0.18, "final_state": -1.06}}, {"atom": "O286", "place": "0.6 Å into the amorphous SiO₂ from interface 2", "bonds_angstrom": {"Si228": 1.624, "Hf275": 2.246, "Hf283": 2.254}, "bond_angles_degrees": [97, 102, 153], "iao_charge": -0.89, "O 1s shift, eV": {"HSE06": -0.51, "r²SCAN": -0.55, "PBEsol": -0.51}, "parts_of_PBEsol's_shift_eV": {"initial_state": 0.1, "final_state": -0.61}}], "with_the_defect": [{"charge": "+2", "net_spin_moment_mu_B": 0, "Fermi levels at which our DFT code's HSE06 has it lowest of the charges that stayed at the defect, in eV over the valence edge of Si where that layer comes nearest, in a gap of 1.13 eV": [0.0], "place": "1.5 Å into the amorphous HfO₂ from interface 2", "atoms_with_a_hole": [{"atom": "Hf275", "which": "2.2 Å from the defect's centre", "place": "0.4 Å into the amorphous SiO₂ from interface 2", "bonds_angstrom": {"O163": 1.871, "O174": 2.067, "O219": 2.068, "O202": 2.156, "O286": 2.169}, "iao_charge": 1.69}, {"atom": "O219", "which": "2.6 Å from the defect's centre", "place": "1.0 Å into the amorphous HfO₂ from interface 2", "bonds_angstrom": {"Hf184": 2.053, "Hf275": 2.068, "Hf241": 2.195}, "bond_angles_degrees": [103, 120, 128], "iao_charge": -0.78}, {"atom": "O286", "which": "2.1 Å from the defect's centre", "place": "0.3 Å into the amorphous SiO₂ from interface 2", "bonds_angstrom": {"Si228": 1.693, "Hf275": 2.169, "Hf283": 2.241}, "bond_angles_degrees": [93, 126, 141], "iao_charge": -0.87}], "near_atoms_angstrom": {"Hf274": [1.71, -0.92, 0.86], "O286": [-1.04, -0.52, -1.79], "Hf275": [0.66, 0.82, -1.93], "Hf283": [-1.57, -1.77, 0.0], "O146": [0.2, -2.33, 0.51], "O132": [0.68, -0.04, 2.34], "O202": [1.85, -0.88, -1.36], "O219": [1.91, 1.66, -0.52], "O250": [-1.99, -0.85, 1.62], "O174": [-0.16, 2.61, -1.29], "O126": [-2.44, 1.55, -0.61], "O190": [0.35, 2.62, 1.67], "Si230": [-1.76, 2.65, -1.54], "O287": [3.46, 0.04, 0.89], "Si228": [-2.45, -0.94, -2.63], "Hf145": [-1.09, -0.68, 3.6], "Hf241": [1.47, 3.65, 0.3]}, "PBEsol's initial-state changes of the near atoms' lines, with no hole, eV": {"Hf274 4f": 0.67, "O286 1s": 1.34, "Hf275 4f": 1.01, "Hf283 4f": 0.28, "O146 1s": 0.64, "O132 1s": 0.41, "O202 1s": 0.89, "O219 1s": 0.69, "O250 1s": 0.56, "O174 1s": 0.67, "O190 1s": 0.27, "Si230 2p": 0.39, "O287 1s": 0.37, "Si228 2p": 0.81, "Hf145 4f": 0.42, "Hf241 4f": 0.34}}, {"charge": "+1", "net_spin_moment_mu_B": 1, "hirshfeld_spins_in_dft's_HSE06": {"Hf274": 0.32, "Hf275": 0.21, "Hf283": 0.23}, "Fermi levels at which our DFT code's HSE06 has it lowest of the charges that stayed at the defect, in eV over the valence edge of Si where that layer comes nearest, in a gap of 1.13 eV": [0.8], "place": "1.5 Å into the amorphous HfO₂ from interface 2", "new_bonds_angstrom": {"O219–Hf274": 2.78}, "atoms_with_a_hole": [{"atom": "Hf275", "which": "2.1 Å from the defect's centre", "place": "0.3 Å into the amorphous SiO₂ from interface 2", "bonds_angstrom": {"O163": 1.916, "O174": 2.08, "O219": 2.09, "O202": 2.148, "O286": 2.15}, "iao_charge": 1.58, "size_check_eV": 0.1}, {"atom": "O219", "which": "2.6 Å from the defect's centre", "place": "1.0 Å into the amorphous HfO₂ from interface 2", "bonds_angstrom": {"Hf184": 2.044, "Hf275": 2.09, "Hf241": 2.217, "Hf274": 2.779}, "iao_charge": -0.78, "size_check_eV": 0.07}, {"atom": "O286", "which": "2.3 Å from the defect's centre", "place": "0.5 Å into the amorphous SiO₂ from interface 2", "bonds_angstrom": {"Si228": 1.665, "Hf275": 2.15, "Hf283": 2.209}, "bond_angles_degrees": [96, 111, 150], "iao_charge": -0.85, "size_check_eV": 0.06}], "near_atoms_angstrom": {"Hf274": [1.61, -0.81, 0.81], "Hf275": [0.64, 0.73, -1.84], "Hf283": [-1.45, -1.58, -0.03], "O286": [-1.07, -0.58, -1.96], "O146": [0.18, -2.41, 0.64], "O132": [0.7, 0.01, 2.43], "O202": [1.93, -0.92, -1.4], "O219": [1.92, 1.64, -0.46], "O250": [-1.98, -0.74, 1.64], "O126": [-2.41, 1.42, -0.61], "O174": [-0.17, 2.57, -1.28], "O190": [0.32, 2.65, 1.66], "Si230": [-1.76, 2.58, -1.52], "O287": [3.45, 0.04, 0.92], "Si228": [-2.51, -1.0, -2.68], "Hf145": [-1.1, -0.62, 3.59], "O267": [2.62, -2.45, 1.47]}, "PBEsol's initial-state changes of the near atoms' lines, with no hole, eV": {"Hf274 4f": 0.33, "Hf275 4f": 0.54, "Hf283 4f": 0.11, "O286 1s": 0.9, "O146 1s": 0.3, "O132 1s": 0.24, "O202 1s": 0.46, "O219 1s": 0.48, "O250 1s": 0.33, "O174 1s": 0.43, "O190 1s": 0.14, "Si230 2p": 0.29, "O287 1s": 0.14, "Si228 2p": 0.47, "Hf145 4f": 0.18, "O267 1s": 0.27}}, {"charge": "0", "net_spin_moment_mu_B": 0, "Fermi levels at which our DFT code's HSE06 has it lowest of the charges that stayed at the defect, in eV over the valence edge of Si where that layer comes nearest, in a gap of 1.13 eV": [0.8, 1.13], "place": "1.5 Å into the amorphous HfO₂ from interface 2", "new_bonds_angstrom": {"O219–Hf274": 2.76}, "atoms_with_a_hole": [{"atom": "Hf275", "which": "2.0 Å from the defect's centre", "place": "0.2 Å into the amorphous SiO₂ from interface 2", "bonds_angstrom": {"O163": 1.975, "O174": 2.096, "O219": 2.103, "O286": 2.14, "O202": 2.149}, "iao_charge": 1.48, "Hf 4f shift, eV": {"HSE06": -0.02, "r²SCAN": -0.01, "PBEsol": 0.06}, "parts_of_PBEsol's_shift_eV": {"initial_state": 0.31, "final_state": -0.25}, "change_eV": {"HSE06": -0.64, "r²SCAN": -0.62, "PBEsol": -0.51}, "parts_of_PBEsol's_change_eV": {"initial_state": -0.12, "final_state": -0.39}, "size_check_eV": 0.1}, {"atom": "O219", "which": "2.6 Å from the defect's centre", "place": "1.1 Å into the amorphous HfO₂ from interface 2", "bonds_angstrom": {"Hf184": 2.032, "Hf275": 2.103, "Hf241": 2.199, "Hf274": 2.765}, "iao_charge": -0.78, "O 1s shift, eV": {"HSE06": -1.21, "r²SCAN": -1.27, "PBEsol": -1.14}, "parts_of_PBEsol's_shift_eV": {"initial_state": 0.05, "final_state": -1.19}, "change_eV": {"HSE06": 0.09, "r²SCAN": 0.09, "PBEsol": 0.1}, "parts_of_PBEsol's_change_eV": {"initial_state": 0.23, "final_state": -0.13}, "size_check_eV": 0.08}, {"atom": "O286", "which": "2.4 Å from the defect's centre", "place": "0.6 Å into the amorphous SiO₂ from interface 2", "bonds_angstrom": {"Si228": 1.642, "Hf275": 2.14, "Hf283": 2.202}, "bond_angles_degrees": [98, 101, 157], "iao_charge": -0.84, "O 1s shift, eV": {"HSE06": -0.21, "r²SCAN": -0.25, "PBEsol": -0.2}, "parts_of_PBEsol's_shift_eV": {"initial_state": 0.5, "final_state": -0.7}, "change_eV": {"HSE06": 0.3, "r²SCAN": 0.3, "PBEsol": 0.31}, "parts_of_PBEsol's_change_eV": {"initial_state": 0.41, "final_state": -0.1}, "size_check_eV": 0.06}], "near_atoms_angstrom": {"Hf274": [1.55, -0.78, 0.8], "Hf283": [-1.37, -1.42, -0.05], "Hf275": [0.63, 0.68, -1.75], "O286": [-1.09, -0.56, -2.06], "O146": [0.17, -2.39, 0.76], "O132": [0.71, 0.03, 2.49], "O219": [1.93, 1.67, -0.43], "O202": [2.01, -0.93, -1.4], "O250": [-1.98, -0.68, 1.65], "O126": [-2.4, 1.37, -0.61], "O174": [-0.17, 2.56, -1.27], "O190": [0.32, 2.66, 1.67], "Si230": [-1.76, 2.55, -1.5], "O287": [3.45, 0.05, 0.92], "Hf145": [-1.1, -0.6, 3.57], "Si228": [-2.53, -1.01, -2.71], "O267": [2.63, -2.46, 1.46]}, "PBEsol's initial-state changes of the near atoms' lines, with no hole, eV": {"Hf274 4f": -0.25, "Hf283 4f": -0.29, "Hf275 4f": -0.12, "O286 1s": 0.41, "O146 1s": -0.03, "O132 1s": 0.04, "O219 1s": 0.23, "O202 1s": -0.02, "O250 1s": 0.09, "O126 1s": 0.17, "O174 1s": 0.14, "O190 1s": -0.01, "Si230 2p": 0.13, "O287 1s": -0.14, "Hf145 4f": 0.0, "Si228 2p": 0.13, "O267 1s": -0.09}}], "agreement_of_the_functionals_on_the_changes": {"margin": 0.1, "all methods": {"on_each_atom's_sign": {"agree": 2, "disagree": 0, "too_close_to_tell": 1}, "on_each_pair's_order": {"agree": 3, "disagree": 0}}, "r²SCAN against HSE06": {"on_each_atom's_sign": {"agree": 2, "disagree": 0, "too_close_to_tell": 1}, "on_each_pair's_order": {"agree": 3, "disagree": 0}, "mean_difference": 0.00667, "mean_absolute_difference_as_percent_of_the_mean_size": 1.9, "mean_absolute_difference_in_changes_between_atoms_as_percent_of_their_mean_size": 2.1}, "PBEsol against HSE06": {"on_each_atom's_sign": {"agree": 2, "disagree": 0, "too_close_to_tell": 1}, "on_each_pair's_order": {"agree": 3, "disagree": 0}, "mean_difference": 0.05, "mean_absolute_difference_as_percent_of_the_mean_size": 14.6, "mean_absolute_difference_in_changes_between_atoms_as_percent_of_their_mean_size": 12.8}}, "median minutes for one hole on 32 CPUs, with each functional starting from the last one's orbitals": {"PBEsol": 10.7, "r²SCAN": 10.8, "HSE06": 57.3}, "run_times": ["single points of the ground state in VASP, in PBEsol, then r²SCAN, then HSE06, 4 runs (289 to 290 atoms): 5,792 to 9,364 s each on 32 vCPUs (AMD EPYC, Intel Xeon).", "single points with a core hole in VASP, in PBEsol, then r²SCAN, then HSE06, 17 runs (289 to 290 atoms): 2,960 to 26,337 s each on 32 vCPUs (AMD EPYC, Intel Xeon).", "single points with a core hole and no empty bands in VASP, from PBEsol's ground state, in PBEsol, then r²SCAN, then HSE06, 5 runs (289 to 290 atoms): 10,421 to 23,277 s each on 32 vCPUs (AMD EPYC, Intel Xeon).", "single points with a core hole and no empty bands in VASP, from PBEsol's ground state, in PBEsol, then r²SCAN (289 atoms): 2,172 s on 32 vCPUs (Intel Xeon).", "single points with a core hole in VASP, in PBEsol, then r²SCAN, 2 runs (289 atoms): 7,236 to 9,249 s each on 32 vCPUs (AMD EPYC, Intel Xeon)."]}